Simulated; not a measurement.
{"formula": "Ta5Nb2W5", "space_group": "C2/m", "property": "orbital make-up of the electronic states", "method": {"name": "r²SCAN, with Löwdin's projections of the states", "program": "our DFT code", "known_error": "In our tests on 61 crystals, our DFT code and VASP agreed within 0.05 eV on a centre and 1 point on a share nine times in ten, but another choice of orbitals often changes a share by 10 to 60% of itself, and typically moves a centre by 0.1 eV, or by 0.3 for an early metal's d and 0.7 for a metal's p."}, "notes": ["Our DFT code projects the states on free atoms' orbitals, made orthogonal by Löwdin's method, and our own script averages over energy, so counts and shares are approximate.", "A shell's centre is the mean energy of the middle 80% of its filled states, over all its element's atoms, and its marks are the means around their 10% and 90% points. Its count includes its share of the bonds, so a formally empty shell has one too.", "Energies are from the Fermi level, and states are counted down to −17 eV. A shell may have gaps between its marks, so its centre is a mean and needn't be a level. Weight in a distant band can pull a mark far out, and the centre too.", "Densities of states are of both spins, and are converged to about 5%, except beside narrow peaks and in dips. Those at the Fermi level are averaged over about 0.1 eV, so beside a steep edge they take in its tail.", "The rest of the states lies in shells that aren't named, such as most elements' outer s, or in no orbital, as between the atoms. Most metals' empty p shells aren't projected on, so their neighbours' counts and shares take in part of that weight.", "These states are calculated without spin–orbit coupling, which would split Ta 5d and W 5d."], "values": {"filled_shells": {"Ta 5d": {"electrons_per_atom": 4.0, "centre_eV": -2.02, "lower_mark_eV": -4.2, "upper_mark_eV": -0.4}, "Nb 4d": {"electrons_per_atom": 4.4, "centre_eV": -2.0, "lower_mark_eV": -4.3, "upper_mark_eV": -0.4}, "W 5d": {"electrons_per_atom": 4.9, "centre_eV": -2.17, "lower_mark_eV": -4.1, "upper_mark_eV": -0.6}}, "states_at_the_fermi_level_per_eV_per_atom": 0.81, "mean_states_per_eV_per_atom_in_ranges_from_the_fermi_level": {"−1.5 to 0 eV": 1.22, "−0.3 to 0 eV": 0.93, "0 to 0.3 eV": 0.68, "0 to 1.5 eV": 0.43}, "shares_at_the_fermi_level_percent": {"Ta 5d": 41, "W 5d": 27, "Nb 4d": 17, "the rest": 15}, "states_at_the_fermi_level_per_eV_per_atom_of_its_element": {"Ta 5d": 0.8, "Nb 4d": 0.82, "W 5d": 0.53}}, "structure": {"cell": {"a": 9.705, "b": 4.572, "c": 9.742, "beta": 109.64}, "sites": [["Ta", "2a", 0, 0, 0], ["Ta", "4i", 0.1647, 0, 0.5028], ["Ta", "4i", 0.2517, 0, 0.2501], ["Nb", "4i", 0.0815, 0, 0.7534], ["W", "2d", 0, 0.5, 0.5], ["W", "4i", 0.3319, 0, 0.9969], ["W", "4i", 0.4193, 0, 0.7525]], "relaxed_in": "r²SCAN", "starting_structure": "a calculated one from the Alexandria database"}, "ground_state": {"method": "r²SCAN", "program": "our DFT code", "energy_above_hull_meV_per_atom": 30, "magnetic_order": "none"}, "notes_on_the_results": {"notes": ["Within 1.5 eV of the Fermi level the density of states, per eV and atom and averaged over about 0.1 eV, is highest (1.57) at −0.80 eV. It stays above half of that from −2.38 to +0.03 eV, which reaches beyond those 1.5 eV. Within 1.5 eV of the Fermi level it is lowest (0.33) at +0.85 eV."]}, "run_times": {"this_property": ["Our DFT code, r²SCAN single point with density of states (12 atoms, 9×9×9 k-mesh, 17×17×17 k-mesh for the density of states): 2.1 min on 16 vCPUs (AMD EPYC)."]}}